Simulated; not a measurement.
{"formula": "HfTaMoO6", "space_group": "P-31c", "property": "phonon spectrum", "method": {"name": "harmonic phonons by finite displacements in r²SCAN+U", "program": "The DFT code for the forces and phonopy 4.13 for the interpolation, with our own scripts for the force constants and sums", "known_error": "In our tests of r²SCAN on magnetic insulators, mostly with a U, the highest optical frequency at Γ, without any longitudinal shift, was typically 1% from the measured one and at worst 35% (17 crystals), and the entropy, which lacks the spins' part, up to 22% too low (4)."}, "notes": ["The force constants are from frozen waves at 4 distinct wavevectors, on a superlattice that is at least 10 Å across.", "The LO–TO splitting is from Born charges and ε∞ found by perturbation theory with PBEsol+U, on the crystal as relaxed in PBEsol+U, with a U of 4.38 eV on Mo, so the longitudinal modes and the highest frequency are less sure than the rest.", "The sums over the modes are given whether or not the crystal survives to each temperature, and leave out anharmonicity, thermal expansion and the spins' part.", "An instability between the calculated wavevectors could be missed, as could a weak one to a uniform strain.", "The Debye temperature is that of a Debye spectrum with the same mean frequency, and can lie far from the usual one, which rests on the sound waves.", "The dispersion's lines are in the reciprocal axes of the conventional cell, and run from Γ up to the wave that doubles the primitive cell. A point with * is interpolated, which is least sure for the lowest branches, and can make a real mode imaginary. At ζ = 0 the longitudinal modes have their shift for that direction.", "The values leave out spin–orbit coupling.", "The remaining notes are on the crystal's structure and ground state.", "The gap in r²SCAN+U may be too narrow, but a U on Mo or W can also open a gap in a crystal that is really a metal.", "r²SCAN+U can choose the wrong magnetic order, or give one to a crystal that really has none."], "values": {"has_imaginary_modes": false, "highest_frequency_cm-1": 753, "optical_frequencies_at_gamma_cm-1": [42, 68, 98, 98, 127, 168, 168, 204, 204, 222, 222, 229, 229, 230, 230, 272, 281, 281, 282, 282, 283, 283, 300, 300, 339, 367, 406, 409, 423, 423, 434, 448, 448, 453, 488, 488, 488, 488, 535, 535, 564, 564, 580, 580, 615, 615, 640, 651, 691, 745, 748], "frequencies_at_zone_boundary_cm-1": {"A": [57, 57, 63, 63, 63, 63, 85, 85, 194, 194, 194, 194, 228, 228, 228, 228, 233, 233, 280, 280, 280, 280, 290, 290, 290, 290, 297, 297, 396, 396, 423, 423, 437, 437, 437, 437, 488, 488, 488, 488, 543, 543, 543, 543, 603, 603, 603, 603, 646, 646, 689, 689, 747, 747], "M": [67, 70, 75, 88, 98, 110, 134, 148, 149, 157, 181, 201, 204, 207, 215, 219, 244, 247, 249, 255, 283, 286, 293, 297, 321, 329, 350, 369, 394, 395, 409, 420, 439, 448, 455, 464, 468, 481, 490, 506, 514, 516, 528, 549, 565, 570, 576, 595, 664, 665, 691, 697, 747, 749], "L": [70, 70, 85, 85, 98, 98, 143, 143, 168, 168, 171, 171, 201, 201, 231, 231, 236, 236, 258, 258, 273, 273, 310, 310, 326, 326, 347, 347, 405, 405, 417, 417, 439, 439, 462, 462, 482, 482, 498, 498, 510, 510, 543, 543, 554, 554, 588, 588, 664, 664, 694, 694, 748, 748]}, "dispersion_cm-1": {"(ζ, 0, 0)": {"ζ = 0": [0, 0, 0, 42, 68, 98, 98, 127, 168, 170, 204, 211, 222, 222, 229, 229, 230, 232, 272, 281, 282, 282, 283, 283, 300, 300, 339, 367, 375, 406, 409, 423, 434, 448, 448, 453, 488, 488, 488, 488, 516, 535, 564, 564, 579, 580, 615, 615, 640, 651, 686, 691, 745, 748], "ζ = 1/4*": [50, 57, 71, 76, 96, 107, 109, 116, 172, 172, 176, 187, 204, 214, 224, 232, 243, 245, 257, 267, 279, 281, 289, 297, 325, 330, 338, 370, 380, 397, 399, 426, 430, 452, 452, 471, 479, 484, 487, 492, 512, 524, 542, 554, 561, 567, 601, 607, 658, 660, 688, 699, 744, 752], "ζ = 1/2": [67, 70, 75, 88, 98, 110, 134, 148, 149, 157, 181, 201, 204, 207, 215, 219, 244, 247, 249, 255, 283, 286, 293, 297, 321, 329, 350, 369, 394, 395, 409, 420, 439, 448, 455, 464, 468, 481, 490, 506, 514, 516, 528, 549, 565, 570, 576, 595, 664, 665, 691, 697, 747, 749]}, "(ζ, ζ, 0)": {"ζ = 0": [0, 0, 0, 42, 68, 98, 98, 127, 168, 170, 204, 211, 222, 222, 229, 229, 230, 232, 272, 281, 282, 282, 283, 283, 300, 300, 339, 367, 375, 406, 409, 423, 434, 448, 448, 453, 488, 488, 488, 488, 516, 535, 564, 564, 579, 580, 615, 615, 640, 651, 686, 691, 745, 748], "ζ = 1/3*": [69, 70, 86, 86, 102, 102, 141, 141, 166, 176, 176, 191, 192, 192, 230, 232, 232, 235, 260, 260, 280, 292, 305, 305, 333, 333, 362, 362, 375, 380, 415, 417, 435, 435, 453, 474, 474, 475, 505, 505, 515, 515, 517, 548, 548, 560, 589, 589, 668, 668, 680, 700, 750, 750], "ζ = 1/2": [67, 70, 75, 88, 98, 110, 134, 148, 149, 157, 181, 201, 204, 207, 215, 219, 244, 247, 249, 255, 283, 286, 293, 297, 321, 329, 350, 369, 394, 395, 409, 420, 439, 448, 455, 464, 468, 481, 490, 506, 514, 516, 528, 549, 565, 570, 576, 595, 664, 665, 691, 697, 747, 749]}, "(0, 0, ζ)": {"ζ = 0": [0, 0, 0, 42, 68, 98, 98, 127, 168, 168, 204, 204, 222, 229, 229, 230, 230, 234, 273, 281, 281, 282, 282, 283, 283, 300, 300, 339, 367, 406, 409, 423, 423, 441, 448, 448, 488, 488, 488, 488, 535, 535, 564, 564, 580, 580, 615, 615, 640, 651, 669, 691, 745, 748], "ζ = 1/4*": [33, 33, 45, 47, 66, 87, 87, 115, 178, 178, 203, 203, 226, 228, 228, 230, 230, 235, 278, 280, 280, 282, 282, 286, 286, 296, 296, 322, 380, 406, 411, 428, 428, 436, 445, 445, 487, 487, 488, 488, 537, 537, 554, 554, 590, 590, 612, 612, 642, 650, 676, 692, 746, 748], "ζ = 1/2": [57, 57, 63, 63, 63, 63, 85, 85, 194, 194, 194, 194, 228, 228, 228, 228, 233, 233, 280, 280, 280, 280, 290, 290, 290, 290, 297, 297, 396, 396, 423, 423, 437, 437, 437, 437, 488, 488, 488, 488, 543, 543, 543, 543, 603, 603, 603, 603, 646, 646, 689, 689, 747, 747]}}, "density_of_states": {"bin_width_cm-1": 40, "percent_of_modes": [0, 6, 6, 4, 7, 8, 7, 7, 5, 5, 6, 7, 8, 6, 5, 1, 4, 4, 4]}, "mean_frequency_cm-1": 367, "mean_frequency_by_element_cm-1": {"Hf": 155, "Ta": 178, "Mo": 210, "O": 460}, "debye_temperature_of_the_mean_frequency_K": 704, "widest_gap_cm-1": 40, "branch_groups": [{"branches": 48, "range_cm-1": [0, 615], "kinetic_energy_percent": {"O": 63, "Hf": 12, "Mo": 12, "Ta": 12}}, {"branches": 4, "range_cm-1": [640, 703], "kinetic_energy_percent": {"O": 97}}, {"branches": 2, "range_cm-1": [743, 753], "kinetic_energy_percent": {"O": 99}}], "zero_point_energy_meV_per_atom": 68.3, "vibrational_free_energy_meV_per_atom": {"50 K": 68, "100 K": 67, "200 K": 58, "298 K": 42, "600 K": -42, "1000 K": -209}, "vibrational_entropy_J_per_K_mol_atoms": {"50 K": 1.3, "100 K": 4.6, "200 K": 12.1, "298 K": 18.8, "600 K": 33.7, "1000 K": 45.8}, "isochoric_heat_capacity_J_per_K_mol_atoms": {"50 K": 2.7, "100 K": 7.2, "200 K": 14.7, "298 K": 18.8, "600 K": 23.1, "1000 K": 24.2}, "isochoric_specific_heat_at_298_K_J_per_g_K": 0.307, "mean_on_site_force_constant_N_per_m": {"Hf": 369, "Ta": 488, "Mo": 283, "O": 222}, "rms_displacement_along_one_axis_at_298_K_Å": {"Hf": 0.066, "Ta": 0.06, "Mo": 0.054, "O": 0.071}, "rms_displacement_along_one_axis_at_0_K_Å": {"Hf": 0.029, "Ta": 0.027, "Mo": 0.031, "O": 0.052}, "rms_displacement_by_axis_at_298_K_Å": {"Hf": {"c": 0.082, "perpendicular to c": 0.057}, "Ta": {"c": 0.068, "perpendicular to c": 0.055}, "Mo": {"c": 0.054, "perpendicular to c": 0.054}, "O": {"c": 0.074, "perpendicular to c": 0.07}}}, "structure": {"cell": {"a": 5.299, "c": 8.931}, "sites": [["Hf", "2c", "1/3", "2/3", 0.25], ["Ta", "2d", "2/3", "1/3", 0.25], ["Mo", "2b", 0, 0, 0], ["O", "12i", 0.0133, 0.3513, 0.6314]], "relaxed_in": "r²SCAN+U (U = 2.7 eV on Mo)", "starting_structure": "a calculated one from the Alexandria database"}, "ground_state": {"method": "r²SCAN+U", "program": "dft", "energy_above_hull_meV_per_atom": 101, "magnetic_order": "antiferromagnetic"}, "notes_on_the_results": {"notes": ["The optical frequencies at Γ are without the shift of the longitudinal modes, which takes none above the highest.", "The zone's boundary is listed only where a wave doubles the cell. The softest mode there has 67% of its kinetic energy on Hf and 32% on Ta, and moves the atoms mostly along c. Hf moves furthest.", "The forces are those of its calculated antiferromagnetic order at 0 K."]}, "run_times": {"this_property": ["r²SCAN+U single point (18 atoms, 96 k-points, spin-polarised): 35 s on 4 vCPUs (Intel Xeon).", "r²SCAN+U single point, 47 runs (spin-polarised): from 19 s (18 atoms, 96 k-points) to 78 s (36 atoms, 48 k-points) on 16 vCPUs, summing to 40 min.", "PBEsol+U single point (18 atoms, 48 k-points, spin-polarised): 35 s on 4 vCPUs (Intel Xeon).", "PBEsol+U single point (18 atoms, 245 k-points, spin-polarised): 11 s on 16 vCPUs (AMD EPYC).", "PBEsol+U relaxation (18 atoms, 48 k-points, spin-polarised, 5 steps): 8 s on 16 vCPUs (AMD EPYC).", "PBEsol+U single point with band energies, 3 runs (18 atoms, 245 k-points, spin-polarised): from 15 s (bands at 42 k-points) to 17 s (bands at 74 k-points) on 16 vCPUs (AMD EPYC), summing to 48 s.", "PBEsol+U DFPT permittivity and Born charges with their ground state (18 atoms, 75 k-points, further k-points of its own for the field's response, spin-polarised): 36 s on 16 vCPUs (AMD EPYC).", "phonopy, phonon spectrum and thermal properties from given force constants (18 atoms): 5 s on 4 vCPUs (AMD EPYC).", "phonopy, phonon density of states from given force constants (18 atoms): 3 s on 4 vCPUs (AMD EPYC).", "phonopy, phonon dispersion from given force constants (18 atoms): 2 s on 4 vCPUs (AMD EPYC).", "Together these used 11 vCPU-hours."]}}